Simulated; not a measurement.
{"formula": "EuCuAs", "space_group": "P6_3/mmc", "property": "magnetic ground state among collinear orders", "method": {"name": "r²SCAN", "program": "dft", "known_error": "On compounds whose moments are Eu's in our tests, it told rightly whether a magnet has a net moment or is an antiferromagnet in 40 of 65, gave a net moment to 25 of the 51 antiferromagnets, and gave moments to all 6 that have no magnetic order. Its competing phases and elements may have used one too. Put on one zero, their energies agreed within 0.13 meV per atom in nine of ten, but about one magnetic run in fifty ended in another state."}, "notes": ["The moments are spins alone, and a site's is that within a sphere whose radius is about 0.4 of its atom's shortest bond.", "The polarisation is averaged over about 0.1 eV.", "Eu's filled 4f levels lie too high, and can add states of one spin at the Fermi level, so the polarisation may be far too large.", "r²SCAN puts Eu's filled 4f levels too high, which narrows the gap of a compound of divalent Eu or closes it, and its volume can be 5% too small.", "r²SCAN can choose the wrong magnetic order in a metal."], "caution": "Some of these results are doubtful; see the notes after them.", "structure": {"cell": {"a": 4.184, "c": 8.326}, "sites": [["Eu", "2a", 0, 0, 0], ["Cu", "2c", "1/3", "2/3", 0.25], ["As", "2d", "1/3", "2/3", 0.75]], "relaxed_in": "r²SCAN", "starting_structure": "a calculated one from the Materials Project"}, "values": {"magnetic_order": "ferromagnetic", "kind_of_order_is_decided_in_this_method": true, "net_moment_μB_per_formula_unit": 7.0, "magnetisation_T": 1.29, "site_moments_μB": {"Eu": 6.82, "As": -0.06}, "spin_polarisation_at_fermi_level_percent": 97, "list_of_orders": [{"order": "parallel spins", "energy_meV_per_magnetic_atom": 0}, {"order": "spins opposed in half of the Eu–Eu pairs at 4.16 Å, none at 4.18 Å and none at 7.25 Å", "energy_meV_per_magnetic_atom": 14.6}, {"order": "spins opposed in all of the Eu–Eu pairs at 4.16 Å, none at 4.18 Å and none at 7.25 Å", "energy_meV_per_magnetic_atom": 28}, {"order": "spins opposed in none of the Eu–Eu pairs at 4.16 Å, 2/3 at 4.18 Å and 2/3 at 7.25 Å", "energy_meV_per_magnetic_atom": 32}]}, "measured": ["The measured magnetic order of its Eu atoms is antiferromagnetic, a planar helix with a period of about four layers, at 2 K, by spherical neutron polarimetry, on a single crystal (Soh et al., arXiv:2305.00295, 2023).", "The measured ordered moment of its Eu atoms is 6.95 μB, at 1.5 K, by neutron diffraction, on a powder (Roychowdhury et al., Journal of the American Chemical Society, 2023).", "A real order can be non-collinear, or repeat over a longer distance than any of the few arrangements that are calculated.", "An ordered moment that is measured by neutrons includes the orbital part, and in an antiferromagnet is lowered by zero-point fluctuations of the spins, while a calculated one is the spin within a sphere.", "Measured: ordered moment 6.95 μB (hexagonal BeZrSi-type, for Eu, 1.5 K, powder neutron diffraction).", "Measured: saturation moment per atom 2.347 μB (hexagonal BeZrSi-type, single crystal, in a saturating field, 2 K, magnetometry).", "Measured: saturation moment per atom 2.333 μB (hexagonal Ni2In-type, single crystal, in a saturating field, 2 K, vibrating sample magnetometry)."], "ground_state": {"method": "r²SCAN", "program": "dft", "energy_above_hull_meV_per_atom": 0}, "notes_on_the_results": {"notes": ["By their coarse meshes of k-points, the list's energies can be several meV off.", "This is the lowest state found from eight collinear starts. The list's distances and energies, per Eu, are from rougher runs with fewer k-points, on the structure relaxed from parallel spins. With the two compared states relaxed and with the full k-points, the best other state of short period lies 28 meV per Eu higher. An order that turns over less often, as with two layers up and two down, lies closer to parallel spins, at +14.5 meV per Eu with the full k-points, but isn't counted as the best other state. The list leaves out further states, from +34 up.", "The minority spin has a gap of 0.27 eV, with the Fermi level within 0.05 eV of its lower edge."]}}